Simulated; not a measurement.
{"formula": "Li2ReCl6", "space_group": "Pnnm", "property": "magnetic ground state among collinear orders", "method": {"name": "r²SCAN", "program": "dft", "known_error": "On insulators without a U in our tests, it told rightly whether a magnet has a net moment or is an antiferromagnet in 124 of 135, missed measured ordered moments by 0.4 μB on average, and gave an order to 9 of 22 that really have none. Its competing phases and elements may have used any of our builds. Put on one zero, their energies agreed within 0.13 meV per atom in nine of ten, but about one magnetic run in fifty ended in another state."}, "notes": ["The moments are spins alone, and a site's is that within a sphere whose radius is about 0.4 of its atom's shortest bond. That holds only a third to three quarters of a 4d or 5d ion's spin.", "A label such as Cl1 counts that element's sites, in the structure's order.", "The values with spin–orbit coupling rest on a further run, with no atom moved and the spins started along c. All the others leave it out.", "With spin–orbit coupling a gap in r²SCAN is usually too narrow, so it needn't be nearer the real one than the gap without.", "The magnetic orders were compared without spin–orbit coupling, which is strong on Re, and can change which is lowest."], "caution": "Some of these results are doubtful; see the notes after them.", "structure": {"cell": {"a": 5.923, "b": 6.261, "c": 10.597}, "sites": [["Li", "4e", 0, 0, 0.1772], ["Re", "2c", 0, 0.5, 0], ["Cl", "4g", 0.2278, 0.1906, 0], ["Cl", "8h", 0.2263, 0.6625, 0.1578]], "relaxed_in": "r²SCAN", "starting_structure": "a calculated one from the Alexandria database"}, "values": {"magnetic_order": "antiferromagnetic", "kind_of_order_is_decided_in_this_method": true, "net_moment_μB_per_formula_unit": 0.0, "site_moments_μB": {"Re": [1.83, -1.83], "Cl1": [0.06, -0.06], "Cl2": [0.05, -0.05]}, "with_spin_orbit": {"sizes_of_spin_moments_μB": {"Re": 1.79}}, "without_it_on_the_same_k_points": {"sizes_of_spin_moments_μB": {"Re": 1.83}}, "list_of_orders": [{"order": "the ground state's order (spins opposed in all of the Re–Re pairs at 5.92 Å, all at 6.26 Å and half at 6.83 Å)", "energy_meV_per_magnetic_atom": -8.3}, {"order": "spins opposed in all of the Re–Re pairs at 5.92 Å, none at 6.26 Å and half at 6.83 Å", "energy_meV_per_magnetic_atom": -5.6}, {"order": "spins opposed in none of the Re–Re pairs at 5.92 Å, all at 6.26 Å and half at 6.83 Å", "energy_meV_per_magnetic_atom": -4.1}, {"order": "spins opposed in none of the Re–Re pairs at 5.92 Å, none at 6.26 Å and all at 6.83 Å", "energy_meV_per_magnetic_atom": -2.5}, {"order": "parallel spins", "energy_meV_per_magnetic_atom": 0}]}, "ground_state": {"method": "r²SCAN", "program": "dft", "energy_above_hull_meV_per_atom": 0}, "notes_on_the_results": {"notes": ["By their coarse meshes of k-points, the list's energies can be several meV off.", "Spins are opposed in all of the Re–Re pairs at 5.92 Å and in all at 6.26 Å. The spins form alternating (110) layers, 4.3 Å apart.", "This is the lowest state found from seven collinear starts. The list's distances and energies, per Re, are from rougher runs with fewer k-points, on the structure relaxed from parallel spins. With the full k-points, and relaxed only where that promised a gain, this state lies 8.3 meV per Re below parallel spins. Relaxing this order promised next to no gain, so its structure is the one to which the parallel start relaxed. The list leaves out further states, from −1.3 up.", "Without a U, the gap in r²SCAN of a compound with moments on an open d shell can be several times too narrow."]}}